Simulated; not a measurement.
{"formula": "Mg2RhH5", "space_group": "P4/nmm", "property": "band gap under pressure", "method": {"name": "r²SCAN, from cells of slightly less and more volume with the shape and atoms relaxed, at 0 K", "program": "dft", "known_error": "In our tests of r²SCAN on nine mostly stiff crystals without moments, the gap's dE/d ln V was on average 1.0 eV from the measured one and its dE/dP 7 meV per GPa, though a soft crystal's error per GPa can be many times that."}, "caution": "Some of these results are doubtful; see the notes after them.", "structure": {"origin_choice": 2, "cell": {"a": 4.571, "c": 6.825}, "sites": [["Mg", "2a", 0.75, 0.25, 0], ["Mg", "2b", 0.75, 0.25, 0.5], ["Rh", "2c", 0.25, 0.25, 0.2447], ["H", "2c", 0.25, 0.25, 0.9973], ["H", "8j", 0.0019, 0.0019, 0.7284]], "relaxed_in": "r²SCAN", "starting_structure": "a guess, made by putting other elements into another crystal's structure, and relaxing or resizing it with learned potentials"}, "values": {"gap_slope_with_pressure_meV_per_GPa": -1.9, "gap_slope_with_log_volume_eV": 0.14, "least_direct_gap_slope_with_log_volume_eV": 0.11, "hydrostatic_bulk_modulus_GPa": 72.9}, "ground_state": {"method": "r²SCAN", "program": "dft", "energy_above_hull_meV_per_atom": 0, "band_gap_eV": 0.73, "magnetic_order": "none"}, "notes_on_the_results": {"notes": ["With 2% less and more volume (steps of 0.02 in ln V), and the shape and atoms relaxed, the pressure changes by +1.52 and −1.40 GPa, which is a bulk modulus of 72.9 GPa. Each 1% of volume changes a by 0.33% and c by 0.34%.", "The r²SCAN gap changes by −3 meV when squeezed and by +3 meV when stretched, so dE/d ln V is 0.14 eV and dE/dP is −1.9 meV per GPa.", "The least direct gap changes by −2 meV when squeezed and by +2 meV when stretched, so its dE/d ln V is 0.11 eV and its dE/dP is −1.5 meV per GPa.", "Its elastic constants didn't settle whether the structure is mechanically stable, and these results are for it with its symmetry kept.", "A slope of under 1 eV in the volume is within the method's error, so even its sign is unsure.", "The remaining notes are on the crystal's structure and ground state.", "Learned potentials relaxed some other structures of this formula and put them higher, and DFT didn't calculate them, so one may still be lower.", "At its size, the gap in r²SCAN is typically 20 to 40% too narrow, by our tests, and can be under half the real one."]}, "run_times": {"this_property": ["r²SCAN relaxation in a fixed cell, 5 runs (16 atoms, 256 k-points): from 5 s (1 step) to 12 s (5 steps) on 16 vCPUs (Intel Xeon), summing to 48 s.", "r²SCAN single point with band energies, 3 runs (16 atoms, 150 k-points, bands at 43 k-points): 11 to 12 s each on 4 vCPUs (Intel Xeon), summing to 35 s.", "Together these used 15 vCPU-minutes."]}}